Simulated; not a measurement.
{"formula": "SrZnFe(PO4)2", "space_group": "P-1", "property": "orbital make-up of the electronic states", "method": {"name": "r²SCAN+U (U = 2.5 eV on Fe), with Löwdin's projections of the states", "program": "our DFT code", "known_error": "In our tests on eleven compounds of Cr to Ni, VASP's U, which acts on other orbitals than our DFT code's, gave the d states 1 to 9 points more of the valence edge, in one made the lowest empty state another band's, and moved the d states' centre up by up to 0.4 eV and the anion's p down by up to 0.6 in the five where those were compared, while another choice of orbitals often changes a share by 10 to 60% of itself."}, "notes": ["Our DFT code projects the states on free atoms' orbitals, made orthogonal by Löwdin's method, and our own script averages over energy, so counts and shares are approximate.", "A shell's centre is the mean energy of the middle 80% of its filled states, over all its element's atoms, and its marks are the means around their 10% and 90% points. Its count includes its share of the bonds, so a formally empty shell has one too.", "What a shell has below the lowest energy that is counted, as in the 2s bands of N, O and F, is left out, so its count can be short.", "In our tests against measurement (in arXiv:1505.05245 and arXiv:2007.11150), r²SCAN put the d states of Zn and Cd 1.6 to 3.2 eV too high.", "Energies are from the valence-band top, and states are counted down to −12 eV, or −17 for Zn 3d. A shell may have gaps between its marks, so its centre is a mean and needn't be a level. Weight in a distant band can pull a mark far out, and the centre too.", "The U lowers the filled states of the shell that it acts on and raises the empty ones, so these figures depend on its size.", "The shares of the highest filled and the lowest empty state are means over any states that are degenerate with them. Those within 0.3 eV can differ, since a flatter band nearby can outweigh that state.", "The rest of the states lies in shells that aren't named, such as most elements' outer s, or in no orbital, as between the atoms. At the lowest empty state it is so large that the named shells are a poor description. Most metals' empty p shells aren't projected on, so their neighbours' counts and shares take in part of that weight.", "The empty d shell of Sr is projected on for the shares, and not for the counts.", "The d shell of Sr is wide enough to take in part of the neighbours' states, so its weight in the filled states can be too high.", "The remaining notes are on the crystal's structure and ground state.", "In our tests on oxides, the gap in r²SCAN with a U missed measured ones by 0.5 eV on average, and was about as often too wide as too narrow.", "r²SCAN+U can choose the wrong magnetic order, or give one to a crystal that really has none."], "caution": "The crystal's structure or ground state is in some doubt; see the notes after the results.", "structure": {"cell": {"a": 5.466, "b": 6.814, "c": 9.399, "alpha": 107.44, "beta": 105.84, "gamma": 98.02}, "sites": [["Sr", "2i", 0.1946, 0.2478, 0.4498], ["Zn", "2i", 0.3543, 0.2454, 0.86], ["Fe", "2i", 0.0721, 0.786, 0.9448], ["P", "2i", 0.1655, 0.6913, 0.2721], ["P", "2i", 0.4581, 0.7775, 0.7989], ["O", "2i", 0.0217, 0.3041, 0.8869], ["O", "2i", 0.1027, 0.8475, 0.4034], ["O", "2i", 0.1017, 0.4645, 0.2698], ["O", "2i", 0.262, 0.9244, 0.8094], ["O", "2i", 0.2574, 0.0857, 0.1389], ["O", "2i", 0.389, 0.6315, 0.6298], ["O", "2i", 0.4262, 0.6586, 0.9144], ["O", "2i", 0.4555, 0.7581, 0.286]], "relaxed_in": "r²SCAN+U (U = 2.5 eV on Fe)", "starting_structure": "a calculated one from the Materials Project"}, "values": {"filled_shells": {"Zn 3d": {"electrons_per_atom": 9.9, "centre_eV": -5.85, "lower_mark_eV": -7.3, "upper_mark_eV": -3.9}, "Fe 3d": {"electrons_per_atom": 6.2, "centre_eV": -3.25, "lower_mark_eV": -6.2, "upper_mark_eV": -0.3}, "P 3p": {"electrons_per_atom": 1.0, "centre_eV": -6.6, "lower_mark_eV": -7.9, "upper_mark_eV": -3.9}, "O 2p": {"electrons_per_atom": 5.1, "centre_eV": -4.4, "lower_mark_eV": -7.9, "upper_mark_eV": -2.0}}, "shares_within_0.3_eV_of_the_valence_band_top_percent": {"Fe 3d": 91, "O 2p": 7, "the rest": 1}, "shares_within_0.3_eV_of_the_conduction_band_bottom_percent": {"Fe 3d": 87, "O 2p": 4, "P 3p": 1, "the rest": 8}, "shares_of_the_highest_filled_state_percent": {"Fe 3d": 92, "O 2p": 7, "the rest": 1}, "shares_of_the_lowest_empty_state_percent": {"Fe 3d": 20, "O 2p": 4, "Sr 4d": 1, "P 3p": 1, "the rest": 75}}, "ground_state": {"method": "r²SCAN+U", "program": "our DFT code", "energy_above_hull_meV_per_atom": 9, "magnetic_order": "antiferromagnetic"}, "notes_on_the_results": {"notes": ["The remaining notes are on the crystal's structure and ground state.", "The electrons with a U may settle in several states, and this is the lowest that a search found in this cell."]}, "run_times": {"this_property": ["Our DFT code, r²SCAN+U single point with density of states, 2 runs (52 atoms, 36 k-points, 7×7×7 k-mesh for the density of states, spin-polarised): 5.2 to 5.3 min each on 16 vCPUs (AMD EPYC).", "Of these, the runs added for the analysis of the shells (methods run: r²SCAN+U) used 83 vCPU-minutes.", "Of these, the runs added for the analysis of the band edges (methods run: r²SCAN+U) used 85 vCPU-minutes.", "A calculation may also rest on runs that weren't added for it."]}}